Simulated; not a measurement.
{"formula": "TaW3", "space_group": "Cmmm", "property": "optical response and colour of a metal", "method": {"name": "r²SCAN", "program": "dft", "known_error": "In our tests on 21 metals, its reflectance near 633 nm missed the measured one by 4 percentage points in the median, but by 19 to 28 in copper, TiN and AuAl₂, and in an earlier test by 38 in VN."}, "notes": ["The spectrum is that of independent particles, without local fields or spin–orbit coupling. The free electrons' damping isn't calculated, but taken as 0.1 eV. The transitions between bands are smeared by 0.1 eV, and their lifetimes, which would smooth peaks and dips, are left out.", "A reflectance is a flat surface's at normal incidence, and the colour is that of its mirror reflection in daylight. They and ε are means over polarisations. The film is free-standing and has that mean ε, and the sunlight is AM1.5G. The sphere is far smaller than the wavelength, and a value for a range is a mean over photon energy.", "The lowest plasmon is taken as the first energy at which ε₁ rises through zero with an ε₂ under 2, or under 5 if that zero is sharp."], "caution": "The crystal's structure or ground state is in some doubt; see the notes after the results.", "structure": {"cell": {"a": 3.193, "b": 4.536, "c": 9.019}, "sites": [["Ta", "2a", 0, 0, 0], ["W", "2d", 0, 0, 0.5], ["W", "4l", 0, 0.5, 0.2553]], "relaxed_in": "r²SCAN", "starting_structure": "a calculated one from the Alexandria database"}, "values": {"unscreened_plasma_energy_of_free_electrons_eV": 6.57, "least_unscreened_plasma_energy_over_polarisations_eV": 6.2, "polarisation_of_plasmon_and_onset": "none, as they are those of the mean ε", "lowest_plasmon_eV": null, "interband_onset_eV": null, "reflectance_percent": {"450 nm": 53, "550 nm": 55, "633 nm": 59, "650 nm": 60}, "permittivity_at_633_nm": {"ε1": -3.0, "ε2": 25}, "interband_ε2": {"0.5 eV": 58, "0.75 eV": 36, "1 eV": 35, "1.25 eV": 34, "1.5 eV": 31, "2 eV": 24, "3 eV": 19, "5 eV": 20}, "plasmonic_quality_−ε1/ε2_at_633_nm": 0.12, "colour_CIELAB": {"L*": 79, "a*": 2, "b*": 3, "C*": 4}, "sunlight_absorbed_by_an_opaque_piece_percent": 37, "daylight_through_a_10_nm_film_percent": 20, "width_of_hyperbolic_range_eV": 0.0, "absorption_of_a_small_sphere_in_water_um2_per_um3": {"400 to 700 nm": 12, "700 to 1350 nm": 4.2}, "mean_interband_ε2_from_800_to_2500_nm": 37}, "ground_state": {"method": "r²SCAN", "program": "dft", "energy_above_hull_meV_per_atom": 38, "magnetic_order": "none"}, "notes_on_the_results": {"notes": ["The free electrons' plasma energy is 6.57 eV (6.7 along a, 6.8 along b and 6.2 along c). The mean ε₁ first rises through zero at 2.28 eV, but with an ε₂ of 21 that is too damped to count as a plasmon. The mean ε has no plasmon up to 24 eV.", "Up to 8 eV, the mean ε₂ of the transitions between bands has a local peak of 21 at 5.4 eV. It is already over 1 at 0.3 eV, the lowest energy that is looked at, so no onset is given.", "At 633 nm, depending on the polarisation, it reflects 60% along a, 58% along b and 60% along c, a contrast of 3 points by the unrounded values.", "The absorption of a small sphere of it in water has no strong, clear peak between 0.5 and 5 eV, but rises to 24 μm² per μm³ by 5 eV. The sphere's plasmon needs ε₁ near −3.5 and a small ε₂.", "From 3.13 eV to 3.51 eV, ε₁ is negative for one polarisation and positive for another, and that is the widest of several such stretches. But to count as hyperbolic it has to be larger in size than ε₂ in both, and no such range is 0.05 eV wide. Within that stretch it comes nearest at 3.36 eV, where ε is −1.1 + 18i along a, 1.6 + 17i along b and −0.64 + 17i along c.", "The remaining notes are on the crystal's structure and ground state.", "Another structure of this formula, one from OQMD in space group Immm, lies 33 meV per atom below the crystal."]}, "run_times": {"this_property": ["r²SCAN single point with independent-particle optics (4 atoms, 1,024 k-points, 41 empty bands): 6.0 min on 4 vCPUs (AMD EPYC)."]}}